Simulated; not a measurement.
{"formula": "InTaO4", "space_group": "I4_1md", "property": "electric field gradients and quadrupole couplings", "method": {"name": "r²SCAN", "program": "dft", "known_error": "In our tests on 74 crystals, 83 quadrupole couplings of various elements lay typically 10% from the measured ones, and within 25% four times in five, though small ones can be far off."}, "notes": ["The gradients are for atoms at rest. Vzz is the tensor's principal value of largest size. A coupling is the size of eQVzz/h, for the isotope's tabulated quadrupole moment Q (Stone, IAEA, INDC(NDS)-0833, 2021). A site's number counts its element's sites in the structure's order.", "Spin–orbit coupling is left out, which can move the gradients at and beside In and Ta. In our tests it moved some heavy elements' by next to nothing, and Bi's in Bi₂Se₃ by over half.", "The remaining notes are on the crystal's structure and ground state.", "In a wide-gap oxide of Ti, V, Nb, Ta, Mo or W, the gap in r²SCAN is typically 0 to 15% below the measured edge of absorption, by our tests."], "caution": "Some of these results are doubtful; see the notes after them.", "values": {"sites": {"In": {"Vzz_1e21_V_per_m2": 9.46, "asymmetry": 0.95, "Vzz_axis": "at right angles to c", "isotope": "115In", "quadrupole_coupling_size_MHz": 177, "highest_NQR_line_MHz": 27.2}, "Ta": {"Vzz_1e21_V_per_m2": -15.1, "asymmetry": 0.92, "isotope": "181Ta", "quadrupole_coupling_size_MHz": 1159, "highest_NQR_line_MHz": 226}, "O1": {"Vzz_1e21_V_per_m2": -4.54, "asymmetry": 0.71, "isotope": "17O", "quadrupole_coupling_size_MHz": 2.81, "highest_NQR_line_MHz": 0.78}, "O2": {"Vzz_1e21_V_per_m2": -3.53, "asymmetry": 0.53, "isotope": "17O", "quadrupole_coupling_size_MHz": 2.19, "highest_NQR_line_MHz": 0.625}}}, "structure": {"cell": {"a": 6.779, "c": 6.429}, "sites": [["In", "4a", 0, 0, 0], ["Ta", "4a", 0, 0, 0.4913], ["O", "8b", 0, 0.1941, 0.2743], ["O", "8b", 0, 0.1989, 0.7317]], "relaxed_in": "r²SCAN", "starting_structure": "a calculated one from the Alexandria database"}, "ground_state": {"method": "r²SCAN", "program": "dft", "energy_above_hull_meV_per_atom": 64, "magnetic_order": "none"}, "notes_on_the_results": {"notes": ["By Löwdin's projections, In's p orbital along the axis of Vzz holds 0.36 electrons, and the two across it 0.40 each on average. These counts move charge from anions to cations, so they compare only between sites with like neighbours, and to about 0.03 electron. In our tests an imbalance of under 0.2 electron followed the gradient poorly.", "Where the asymmetry is near 1, Vzz's sign and axis say little.", "The remaining notes are on the crystal's structure and ground state.", "The crystal lies 64 meV per atom above another structure of this formula, a measured one (COD 4329321) in space group P2/c."]}, "run_times": {"this_property": ["r²SCAN single point with electric field gradients (12 atoms, 256 k-points): 13 s on 4 vCPUs (AMD EPYC).", "r²SCAN single point (12 atoms, 256 k-points): 16 s on 4 vCPUs (AMD EPYC).", "Together these used 1.9 vCPU-minutes."]}}